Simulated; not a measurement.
{"formula": "RbCuScSe3", "space_group": "Cmcm", "property": "plasma frequency and Fermi velocity", "method": {"name": "r²SCAN+rVV10", "program": "The DFT code and BoltzTraP2 26.3.1", "known_error": "In our tests on 28 metals, its plasma frequencies missed the measured ones by 13% in the median and were mostly too high, most of all in the magnets Fe and FeSn, at 1.7 and 2.6 times the measured."}, "notes": ["BoltzTraP2 interpolated the bands from 339 irreducible k-points. The sums over the Fermi surface are at 300 K, without spin–orbit coupling. The plasma frequency is Drude's, unscreened. All electrons are taken to have one mean free path λ, which isn't calculated. Correlations that make electrons heavier are left out."], "values": {"plasma_frequency_eV": 2.01, "rms_fermi_velocity_1e5_m_per_s": 2.53, "resistivity_times_mean_free_path_1e-16_ohm_m2": 35.2, "lowest_plasma_frequency_eV": 0.7, "highest_plasma_frequency_eV": 2.59, "resistivity_times_mean_free_path_along_best_axis_1e-16_ohm_m2": 20.8, "resistivity_times_mean_free_path_along_worst_axis_1e-16_ohm_m2": 202}, "structure": {"cell": {"a": 3.806, "b": 15.406, "c": 10.186}, "sites": [["Rb", "4c", 0, 0.2538, 0.25], ["Cu", "4c", 0, 0.5344, 0.25], ["Sc", "4a", 0, 0, 0], ["Se", "4c", 0, 0.9376, 0.25], ["Se", "8f", 0, 0.3807, 0.5546]], "relaxed_in": "r²SCAN+rVV10", "starting_structure": "a calculated one from the Alexandria database"}, "ground_state": {"method": "r²SCAN+rVV10", "program": "dft", "energy_above_hull_meV_per_atom": 16, "magnetic_order": "none"}, "notes_on_the_results": {"notes": ["The plasma frequency is 2.59 eV along a, 2.21 along c and 0.70 along b, with a root mean square of 2.01. On their own k-mesh, these sums have 0.60 states per eV and atom at the Fermi level.", "The resistivity times λ is 20.8 × 10⁻¹⁶ Ω m² along a, 31.1 along c and 202 along b, with a harmonic mean of 35.2."]}, "run_times": {"this_property": ["r²SCAN+rVV10 single point with band energies, 5 runs (12 atoms, 144 k-points): from 8 s (bands at 64 k-points) to 30 s (bands at 320 k-points) on 16 vCPUs, summing to 88 s.", "BoltzTraP2, band interpolation and Boltzmann transport, 3 runs (12 atoms, 6 bands): from 2 s (64 irreducible k-points) to 3 s (339 irreducible k-points) on 4 vCPUs (Intel Xeon), summing to 7 s.", "Together these used 24 vCPU-minutes."]}}